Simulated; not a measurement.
{"fragment": "Si", "formula": "Si", "face": "Mo₃Si(110)", "about": "Part of a network of reactions for the thermal atomic layer deposition of Mo3Si on itself. The slab was cut from the crystal at rev-vdW-DF2's lattice (a = 4.891 Å), and is 6.7 Å thick, with its lowest 44% of atoms held and Si outermost. In rev-vdW-DF2 it had the lowest surface energy of 15 endings of 5 low-index faces that aren't polar, each in its smallest cell, at chemical potentials midway between those of the film's equilibria with its two neighbouring solids. In rev-vdW-DF2's tests of this slab with Cl, CO and an adatom, a finer k-mesh than the energies' moved an energy of adsorption by up to 0.008 eV (0.5%), a wider cell (where the site was the same) by 0.005 eV (0.3%), and more held layers by 0.05 eV (3.1%), where the percentages are of those energies' mean size.", "method": "Plane-wave PAW DFT. rev-vdW-DF2 made the structures and vibrations, from starts that learned potentials proposed, and r²SCAN+rVV10, optB88-vdW and RPBE are single points on those structures. optB88-vdW is close kin to rev-vdW-DF2, so their agreement shows little, and RPBE has no dispersion, so it binds large fragments too weakly. A star marks what is adsorbed. Each fragment is alone in its cell on a clean face, where a film that grows is crowded and rough. Energies are electronic, with no zero-point energy unless they say so. The slab is Mo48Si24, with its lowest 32 atoms held, in a cell of 1.35 nm² by 22.5 Å, with a dipole correction. Its k-mesh is 2×2 shifted for structures and 3×3 shifted for energies, which are extrapolated from a Gaussian smearing of 0.2 eV. Each energy had a search for lower electronic states. rev-vdW-DF2's also tested for a magnet, and the other methods have spin only where it found one. Free molecules and solids were relaxed in rev-vdW-DF2 too, in cells and meshes of their own, and each method has one cutoff for them and the slab. Atoms count as bonded within 1.22 times the sum of their covalent radii plus 0.1 Å, and hollows of different stacking aren't told apart. Wavenumbers are with the slab held still, so by the reduced mass the stretch of a bond to one of its atoms is too low, by up to about half where that atom is much the lighter.", "search": "The learned potential PET-MAD relaxed 32 starts, which were made by docking it at random sites. Another learned potential relaxed 48 more starts. DFT relaxed 2 of the proposed structures.", "known_errors": ["Against 9 binding energies of H, O and small molecules on Ru, Rh and Ir, derived from measurements, the mean absolute error was 0.33 eV (29% of the mean size) in rev-vdW-DF2, 0.49 (43%) in r²SCAN+rVV10, 0.33 (29%) in optB88-vdW and 0.29 (25%) in RPBE. In rev-vdW-DF2, all of them were too strong. RPBE's error is mostly that of NH₃ and two alkanes, which it binds too weakly or not at all. In rev-vdW-DF2, 7 differences between them of over 0.2 eV (0.61 on average) were 25% off, and 100% had the right sign. So rev-vdW-DF2 missed our pass mark (0.2 eV and 25%, with differences under 50% off and 85% right in sign). Trends between faces are barely tested. No measured case had a halogen, a precursor or a large ligand, or was on Mo or a compound.", "No measured case had B, Si, P, a bare cluster or a C–C scission, and the error in an energy of formation grows with each atom.", "A random 75 early fragments were searched again, about three times as hard and from another seed. In rev-vdW-DF2 that found a state over 0.1 eV lower (3% of a mean formation energy) in 6 of them, by at most 0.8 eV. The larger ones among them had had about 50 to 65 starts on PET-MAD, where later ones have 112."], "formation_energy_eV": {"reaction": "SiH4(g) → Si* + 2 H2(g)", "rev-vdW-DF2": -0.57, "r²SCAN+rVV10": -0.52, "optB88-vdW": -0.39, "RPBE": -0.3, "range": "0.27 eV, 61% of their mean size (0.18 eV without RPBE)", "signs": "agree"}, "in_rev-vdW-DF2": {"bonded": "Si to 3 Mo and 1 Si", "bonds_to_the_slab_Å": {"Si1–Si(s)": [2.37], "Si1–Mo(s)": [2.51, 2.77, 2.77]}, "bader_charge_e": -0.14, "work_function_eV": {"clean": 4.7, "with_it": 4.75}, "d_band_centre_of_the_bonded_atoms_when_clean_eV": -0.36, "largest_move_of_a_slab_atom_Å": 0.1, "wavenumbers_cm-1": "96 246 298", "poses_and_their_eV_above_it_on_the_structures_mesh": [["Si to 3 Mo and 1 Si", 0.0], ["Si to 2 Mo and 2 Si", 0.22]], "structure_Å": "Si1 0.00 0.00 0.86; Mo(s) 0.73 -1.10 -1.57; Mo(s) -1.28 0.33 -1.57; Mo(s) 1.19 1.69 -0.56; Si(s) -1.30 -1.83 0.10"}, "run_times": ["a search for a fragment's poses with the learned potential PET-MAD (73 atoms): 58 s on 16 vCPUs (AMD EPYC).", "relaxations with a learned potential, and not DFT (73 atoms): 3 s on one shared H100.", "rev-vdW-DF2 relaxation of a slab, 3 runs (72 to 73 atoms): 31 to 87 s each on 16 vCPUs (AMD EPYC).", "rev-vdW-DF2 single point on a slab, with a search for lower electronic states, 3 runs (72 to 73 atoms): 19 to 383 s each on 16 vCPUs (AMD EPYC).", "r²SCAN+rVV10 single point on a slab, with a search for lower electronic states, 2 runs (72 to 73 atoms): 95 to 161 s each on 16 vCPUs (AMD EPYC).", "optB88-vdW single point on a slab, with a search for lower electronic states, 2 runs (72 to 73 atoms): 30 to 52 s each on 16 vCPUs (AMD EPYC).", "RPBE single point on a slab, with a search for lower electronic states, 2 runs (72 to 73 atoms): 28 to 39 s each on 16 vCPUs (AMD EPYC).", "rev-vdW-DF2 force constants of an adsorbate by finite differences in the DFT code (73 atoms): 136 s on 16 vCPUs (AMD EPYC)."]}